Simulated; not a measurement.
{"formula": "CoNi2Zn", "space_group": "Pmmm", "property": "magnetic ground state among collinear orders", "method": {"name": "r²SCAN", "program": "dft", "known_error": "On metals of V to Ni other than oxides and halides in our tests, it told rightly whether a magnet has a net moment or is an antiferromagnet in 82 of 96, made strong magnets' net moments 14% too large on average, and gave moments to 13 of 22 that have no magnetic order. Its competing phases and elements may have used any of our builds. Put on one zero, their energies agreed within 0.13 meV per atom in nine of ten, but about one magnetic run in fifty ended in another state."}, "notes": ["The moments are spins alone, and a site's is that within a sphere whose radius is about 0.4 of its atom's shortest bond.", "Moments that are too large can reverse the polarisation's sign, as they do in iron.", "r²SCAN puts the magnetic metals Cr, Fe and Co too low in energy beside many of their compounds, so one that has been made can seem unstable, most of all where that element is among its competing phases.", "In our tests r²SCAN made most magnetic metals' net moments too large, a few by over half. A weak moment can be several times too large, and even a large one may not be real."], "caution": "Some of these results are doubtful; see the notes after them.", "structure": {"cell": {"a": 2.54, "b": 3.458, "c": 5.094}, "sites": [["Co", "1a", 0, 0, 0], ["Ni", "2t", 0.5, 0.5, 0.2407], ["Zn", "1c", 0, 0, 0.5]], "relaxed_in": "r²SCAN", "starting_structure": "a calculated one from the Alexandria database"}, "values": {"magnetic_order": "ferromagnetic", "kind_of_order_is_decided_in_this_method": false, "net_moment_μB_per_formula_unit": 2.8, "magnetisation_T": 0.73, "site_moments_μB": {"Co": 2.02, "Ni": 0.51}, "spin_polarisation_at_fermi_level_percent": -63, "list_of_orders": [{"order": "parallel spins", "energy_meV_per_magnetic_atom": 0}, {"order": "spins opposed in none of the Co–Co pairs at 2.54 Å, none at 3.45 Å and half at 5.09 Å", "energy_meV_per_magnetic_atom": 1.7}, {"order": "spins opposed in none of the Co–Co pairs at 2.54 Å, half at 3.45 Å and none at 5.09 Å", "energy_meV_per_magnetic_atom": 28}, {"order": "spins opposed in half of the Co–Co pairs at 2.54 Å, none at 3.45 Å and half at 5.09 Å", "energy_meV_per_magnetic_atom": 44}, {"order": "spins opposed in all of the Co–Co pairs at 2.54 Å, all at 3.45 Å and half at 5.09 Å", "energy_meV_per_magnetic_atom": 63}]}, "ground_state": {"method": "r²SCAN", "program": "dft", "energy_above_hull_meV_per_atom": 72}, "notes_on_the_results": {"notes": ["By their coarse meshes of k-points, the list's energies can be several meV off.", "The polarisation is averaged over about 0.1 eV, and is negative since it favours the minority spin.", "The magnetic order is undecided, since the lowest states are too close to rank with confidence. One of them has opposed spins and no net moment, and the values are for another.", "This is the lowest state found from 13 collinear starts. The list's distances and energies, per Co or Ni atom, are from rougher runs with fewer k-points, on the structure relaxed from parallel spins. With the two compared states relaxed and with the full k-points, the best other state lies 0.8 meV per Co or Ni atom higher. The list leaves out further states, from +55 up."]}}